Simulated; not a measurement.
{"material": "amorphous SiO₂/largely crystalline HfO₂ with an oxide layer of 75% Lu and 25% Ho", "family": "dipole layers between amorphous silica and largely crystalline hafnia", "design": {"dopant": "Ho", "codopant": "Lu", "share": 75}, "added_cations_1e14_per_cm2": {"Ho": 1.81, "Lu": 5.44}, "method": "Learned potentials made this structure. NEP89 quenched the two films, and PET-MAD relaxed them, and then, with every mass set to 25 u, melted the middle of the stack at 5000 K, held it at 3200 K for 4.5 ps, cooled it to 1400 K in 9 ps and then to 100 K, and relaxed it. r²SCAN in our DFT code at 500 eV (PAW, Γ point, dipole correction) then relaxed it for up to 12 steps, towards 0.12 eV/Å. Atoms tagged 0 stayed where the potentials put them, and those tagged 2 moved as one body. The undoped stacks' and crystalline oxides' values were calculated beforehand in our DFT code, with the same PAW files. A threshold shift is the vacuum step of a blank, which is the same stack with a layer of HfO₂, less this stack's. The learned potential is poor for open 4f shells, so it melted Y in place of Ho, and only the DFT relaxation tells the two apart. There Ho is trivalent, with its 4f electrons held in the core, so their levels are left out of the gap.", "check_against_measurements": "This method missed its check: for six elements, differences between mean shifts were 0.32 V off, where 0.25 was allowed and predicting no change gives 0.44. That supports a large change's direction, and not its size. The other quantities are unchecked. No measured shift was compared for Ho. No measured shift was compared for Lu.", "limits": "There is no silicon channel, gate metal or fixed charge, and the layer was put at the interface by hand. The potentials have no explicit long-range electrostatics. PET-MAD's energies favour large dipoles more than r²SCAN's do, so it probably exaggerates differences between layers. The slab's free faces can set its gap. The melt's height is fixed by an assumed volume for each oxide, which the added thickness mostly repeats.", "note": "This is one small glass. Its step scatters from glass to glass by 0.6 to 1.2 V, depending on the layer, so only the mean of many is a prediction. A state's shares are as our DFT code divides it among the atoms, and another division would give other shares.", "caution": "Some of these results are doubtful; see the notes after them.", "zero_of_the_shifts": "The blank only adds HfO₂ to HfO₂, which should shift nothing, yet its vacuum step lies 0.26 ± 0.05 V from that of the stack with no layer, for an unknown cause. So the zero of these shifts is unsure by about that much, and those from the blank were mostly more negative than the measured ones. This layer's mean shift is negative from the blank and positive from the stack with no layer, so the calculation doesn't show which way it moves a threshold.", "threshold_shift_of_all_cells_V": {"mean": -0.136, "standard_error": 0.077, "cells": 128, "mean_from_the_stack_with_no_layer": 0.129}, "r2SCAN": {"vacuum_step_hafnia_less_silica_eV": -1.535, "slab_gap_eV": 3.981, "highest_filled_state_shares": {"O": 0.89, "Si": 0.02, "Hf": 0.0, "Ho": 0.0, "Lu": 0.08}, "lowest_empty_state_shares": {"O": 0.4, "Si": 0.0, "Hf": 0.6, "Ho": 0.0, "Lu": 0.0}, "threshold_shift_V": 0.147, "largest_force_left_eV_per_angstrom": 0.068, "dopants": {"Ho": {"effective_coordination_number": 5.47, "oxygen_bond_angstrom": 2.24, "share_of_its_oxygens_on_Si": 0.67, "share_of_its_oxygens_on_Hf": 0.42}, "Lu": {"effective_coordination_number": 5.06, "oxygen_bond_angstrom": 2.203, "share_of_its_oxygens_on_Si": 0.82, "share_of_its_oxygens_on_Hf": 0.41}}, "Si_O_Si_bridges": 34, "oxygens_on_one_Si": 28, "O_O_bonds": 0}, "structure_from_the_learned_potentials": {"cell_angstrom": [10.5, 10.5, 29.0], "elements": "O O O Si O O Si Si O O O O O O Si O O Si Si O O O Si O O Si Si Si Si O O O Si Si O O O O O O O O O Si O Si O O O O O O Si Si Si O Si O Si O Si O O Si O Si Si O O O O O O O Hf O O O Hf O O O Hf O O O O Hf Hf Hf O Hf Hf Hf O Hf Hf O Hf O Hf Hf O O O Hf Hf O O O O O Hf O O O Hf O O O Hf Hf O Hf O Hf Hf O O O O O O O O O Hf O O O O O O O Ho O O O Lu O O Lu O O O Lu O O Lu O Ho O Lu Lu", "tags": "00101011101100111000011000001111010101111000110011001100011111110000110021212221121112122211212111211121221221111212221222212111111222112222121211111111111111111111", "positions_angstrom": [[1.993, 1.491, 8.828], [4.124, 2.274, 7.431], [2.456, 9.273, 13.387], [9.264, 4.665, 5.907], [9.158, 10.266, 11.023], [5.684, 2.677, 5.4], [6.165, 9.516, 8.63], [2.936, 5.227, 10.167], [8.459, 3.489, 9.914], [8.797, 4.752, 7.461], [6.244, 8.61, 15.033], [10.322, 3.328, 11.954], [2.145, 7.383, 7.891], [10.11, 0.345, 8.583], [5.858, 6.312, 9.296], [10.364, 10.42, 18.267], [1.136, 1.734, 16.773], [0.971, 0.713, 7.82], [4.201, 2.12, 5.825], [4.209, 0.537, 5.463], [8.827, 8.846, 5.916], [4.414, 2.605, 15.416], [10.429, 9.979, 10.067], [0.707, 1.694, 6.538], [6.186, 9.282, 5.896], [2.077, 8.446, 6.658], [9.853, 7.606, 6.226], [4.667, 9.713, 6.284], [10.195, 1.286, 17.237], [1.445, 5.852, 9.654], [3.964, 7.083, 14.011], [4.26, 6.058, 9.593], [0.854, 7.152, 8.856], [4.557, 5.599, 14.021], [7.365, 2.613, 7.53], [3.266, 3.665, 9.68], [4.688, 10.034, 7.872], [10.497, 9.95, 14.245], [3.603, 3.148, 18.072], [0.482, 8.43, 9.85], [1.867, 1.749, 13.064], [10.065, 7.369, 7.852], [2.804, 2.816, 5.252], [7.881, 3.848, 8.448], [6.097, 7.816, 8.63], [5.123, 1.406, 14.541], [1.689, 9.894, 7.263], [1.978, 3.761, 7.529], [7.236, 6.984, 13.165], [5.44, 9.14, 12.568], [3.549, 8.567, 5.983], [7.71, 10.076, 7.92], [1.17, 8.823, 14.287], [8.77, 3.389, 11.532], [2.926, 2.761, 8.398], [8.186, 3.61, 5.234], [1.425, 3.113, 6.144], [7.889, 9.517, 13.321], [6.761, 5.777, 12.153], [8.523, 6.606, 18.458], [6.6, 8.519, 13.455], [5.071, 1.362, 12.92], [6.106, 10.215, 10.045], [9.088, 6.403, 16.928], [9.304, 6.249, 5.49], [7.235, 2.443, 5.908], [7.643, 9.903, 6.309], [7.726, 0.898, 5.617], [6.588, 4.964, 8.664], [2.75, 5.115, 11.744], [0.268, 4.088, 5.573], [0.856, 7.983, 5.675], [8.271, 4.836, 23.714], [0.208, 6.279, 17.362], [1.727, 3.083, 23.338], [9.093, 0.994, 16.061], [8.269, 1.336, 23.71], [0.256, 10.084, 21.953], [9.642, 8.333, 22.239], [1.492, 1.509, 19.779], [3.23, 5.788, 17.235], [0.254, 3.085, 21.951], [1.519, 10.011, 19.639], [4.569, 8.486, 17.054], [9.694, 4.815, 20.143], [2.978, 10.091, 21.755], [3.059, 10.148, 18.521], [1.728, 10.084, 23.34], [1.728, 6.582, 23.334], [6.978, 6.583, 23.342], [4.248, 1.748, 20.173], [5.473, 3.084, 19.339], [4.394, 8.336, 22.236], [8.527, 9.978, 19.518], [3.022, 8.336, 23.706], [5.136, 9.44, 18.604], [6.963, 6.554, 19.742], [4.276, 8.233, 20.075], [6.975, 3.083, 23.339], [8.613, 5.183, 16.04], [8.613, 3.124, 19.703], [0.194, 6.503, 19.393], [0.579, 1.335, 23.766], [7.0, 4.451, 19.852], [3.022, 4.833, 23.704], [9.642, 1.334, 22.239], [2.477, 3.186, 19.787], [5.831, 8.338, 23.767], [5.504, 3.083, 21.948], [5.312, 0.789, 17.685], [7.049, 1.807, 19.308], [6.154, 3.424, 17.395], [4.115, 8.708, 15.138], [2.98, 6.585, 21.75], [1.739, 5.127, 19.537], [5.506, 6.586, 21.952], [4.389, 1.333, 22.239], [0.581, 4.837, 23.764], [9.77, 8.443, 20.085], [8.23, 10.084, 21.755], [6.977, 10.084, 23.338], [9.64, 4.834, 22.239], [8.272, 8.334, 23.712], [7.161, 1.567, 17.111], [0.581, 8.331, 23.765], [3.446, 6.471, 19.237], [4.562, 4.36, 16.499], [6.61, 1.164, 15.173], [1.742, 7.806, 19.348], [9.341, 1.258, 20.239], [4.065, 0.222, 15.031], [8.228, 6.584, 21.756], [0.256, 6.583, 21.945], [5.83, 4.834, 23.763], [7.64, 10.129, 17.683], [4.202, 4.648, 20.145], [4.393, 4.834, 22.234], [5.828, 1.333, 23.765], [2.975, 3.08, 21.751], [3.021, 1.336, 23.714], [5.438, 6.328, 18.63], [8.226, 3.088, 21.754], [6.886, 8.659, 19.664], [5.508, 10.085, 21.946], [3.206, 1.223, 16.926], [5.383, 5.138, 12.684], [2.05, 8.478, 15.691], [3.264, 4.737, 14.591], [3.087, 0.326, 12.23], [6.633, 6.44, 10.727], [0.541, 7.348, 14.013], [1.705, 3.875, 13.055], [8.176, 2.042, 12.177], [9.222, 2.479, 17.895], [8.074, 4.766, 12.266], [1.738, 6.205, 15.638], [5.623, 5.42, 15.238], [0.53, 4.81, 14.516], [10.344, 0.965, 12.573], [9.001, 7.674, 15.923], [9.274, 5.961, 14.145], [1.132, 0.144, 11.018], [6.956, 0.302, 11.797], [8.389, 9.612, 15.425]]}, "structure_after_r2SCAN": {"cell_angstrom": [10.5, 10.5, 29.0], "elements": "O O O Si O O Si Si O O O O O O Si O O Si Si O O O Si O O Si Si Si Si O O O Si Si O O O O O O O O O Si O Si O O O O O O Si Si Si O Si O Si O Si O O Si O Si Si O O O O O O O Hf O O O Hf O O O Hf O O O O Hf Hf Hf O Hf Hf Hf O Hf Hf O Hf O Hf Hf O O O Hf Hf O O O O O Hf O O O Hf O O O Hf Hf O Hf O Hf Hf O O O O O O O O O Hf O O O O O O O Ho O O O Lu O O Lu O O O Lu O O Lu O Ho O Lu Lu", "tags": "00101011101100111000011000001111010101111000110011001100011111110000110021212221121112122211212111211121221221111212221222212111111222112222121211111111111111111111", "positions_angstrom": [[1.993, 1.491, 8.828], [4.124, 2.274, 7.431], [2.536, 9.153, 13.101], [9.264, 4.665, 5.907], [9.131, 10.227, 10.986], [5.684, 2.677, 5.4], [6.168, 9.481, 8.613], [2.956, 5.234, 10.142], [8.51, 3.433, 9.865], [8.797, 4.752, 7.461], [6.409, 8.452, 15.039], [10.353, 3.271, 11.898], [2.145, 7.383, 7.891], [10.11, 0.345, 8.583], [5.872, 6.307, 9.261], [10.425, 10.34, 17.998], [1.229, 1.696, 16.609], [0.971, 0.713, 7.82], [4.201, 2.12, 5.825], [4.209, 0.537, 5.463], [8.827, 8.846, 5.916], [4.462, 2.492, 15.219], [10.397, 9.956, 10.035], [0.707, 1.694, 6.538], [6.186, 9.282, 5.896], [2.077, 8.446, 6.658], [9.853, 7.606, 6.226], [4.667, 9.713, 6.284], [10.269, 1.223, 16.987], [1.456, 5.85, 9.645], [3.944, 6.907, 13.862], [4.276, 6.057, 9.56], [0.854, 7.152, 8.856], [4.59, 5.451, 13.831], [7.365, 2.613, 7.53], [3.283, 3.661, 9.675], [4.688, 10.034, 7.872], [10.611, 9.81, 14.094], [3.66, 2.983, 17.834], [0.459, 8.409, 9.852], [1.887, 1.647, 12.981], [10.065, 7.369, 7.852], [2.804, 2.816, 5.252], [7.881, 3.848, 8.448], [6.104, 7.79, 8.555], [5.148, 1.32, 14.318], [1.689, 9.894, 7.263], [1.978, 3.761, 7.529], [7.307, 6.865, 13.108], [5.442, 8.994, 12.748], [3.549, 8.567, 5.983], [7.71, 10.076, 7.92], [1.284, 8.684, 14.038], [8.805, 3.323, 11.472], [2.926, 2.761, 8.398], [8.186, 3.61, 5.234], [1.425, 3.113, 6.144], [7.975, 9.395, 13.226], [6.82, 5.716, 12.052], [8.567, 6.474, 18.179], [6.732, 8.382, 13.466], [5.093, 1.301, 12.696], [6.078, 10.093, 10.069], [9.176, 6.22, 16.678], [9.304, 6.249, 5.49], [7.235, 2.443, 5.908], [7.643, 9.903, 6.309], [7.726, 0.898, 5.617], [6.593, 4.938, 8.669], [2.796, 5.112, 11.718], [0.268, 4.088, 5.573], [0.856, 7.983, 5.675], [8.277, 4.724, 23.465], [0.282, 6.097, 17.141], [1.733, 2.971, 23.089], [9.222, 0.953, 15.752], [8.275, 1.225, 23.461], [0.262, 9.972, 21.704], [9.648, 8.221, 21.991], [1.518, 1.391, 19.601], [3.266, 5.637, 17.057], [0.26, 2.973, 21.702], [1.542, 9.908, 19.397], [4.532, 8.37, 16.791], [9.696, 4.706, 19.902], [2.985, 9.979, 21.506], [3.082, 10.056, 18.288], [1.734, 9.972, 23.092], [1.734, 6.471, 23.085], [6.985, 6.472, 23.093], [4.27, 1.617, 19.934], [5.513, 2.944, 19.114], [4.4, 8.224, 21.988], [8.548, 9.884, 19.261], [3.028, 8.224, 23.458], [5.113, 9.284, 18.339], [7.02, 6.443, 19.479], [4.282, 8.123, 19.846], [6.981, 2.971, 23.09], [8.665, 5.036, 15.768], [8.632, 3.009, 19.453], [0.225, 6.378, 19.157], [0.585, 1.223, 23.518], [7.022, 4.339, 19.601], [3.028, 4.721, 23.456], [9.648, 1.222, 21.99], [2.507, 3.061, 19.527], [5.837, 8.226, 23.518], [5.51, 2.971, 21.7], [5.384, 0.624, 17.426], [7.086, 1.671, 19.063], [6.207, 3.29, 17.173], [4.248, 8.621, 14.816], [2.986, 6.474, 21.502], [1.756, 5.002, 19.329], [5.512, 6.474, 21.703], [4.395, 1.221, 21.99], [0.587, 4.725, 23.515], [9.778, 8.336, 19.833], [8.236, 9.972, 21.507], [6.983, 9.972, 23.09], [9.646, 4.722, 21.99], [8.278, 8.222, 23.463], [7.203, 1.46, 16.834], [0.587, 8.219, 23.516], [3.464, 6.353, 19.023], [4.612, 4.241, 16.306], [6.651, 1.079, 14.901], [1.758, 7.69, 19.117], [9.374, 1.149, 19.992], [4.095, 0.136, 14.796], [8.234, 6.472, 21.507], [0.262, 6.472, 21.696], [5.836, 4.722, 23.515], [7.802, 10.056, 17.389], [4.227, 4.52, 19.895], [4.399, 4.722, 21.986], [5.834, 1.222, 23.516], [2.981, 2.968, 21.503], [3.027, 1.224, 23.466], [5.466, 6.255, 18.415], [8.232, 2.976, 21.506], [6.915, 8.555, 19.366], [5.514, 9.973, 21.697], [3.275, 1.083, 16.684], [5.444, 5.018, 12.502], [2.162, 8.383, 15.427], [3.325, 4.574, 14.428], [3.078, 0.294, 12.014], [6.678, 6.473, 10.672], [0.648, 7.227, 13.734], [1.762, 3.77, 12.955], [8.195, 1.991, 12.125], [9.265, 2.374, 17.658], [8.134, 4.714, 12.149], [1.86, 6.125, 15.436], [5.666, 5.299, 15.042], [0.62, 4.714, 14.403], [10.346, 0.908, 12.568], [9.185, 7.49, 15.667], [9.414, 5.853, 13.923], [1.098, 0.129, 10.956], [6.99, 0.227, 11.786], [8.6, 9.464, 15.31]]}, "notes_on_the_results": {"known_limit": "Where our DFT code holds a lanthanide's 4f shell in the core, it uses pslibrary's PAW files with an added f projector. That projector was set by agreement with VASP, so a repeat in VASP isn't wholly independent. "}, "run_times": ["melt and quench of 2 cells with the learned potential PET-MAD, 64 runs (164 atoms): 2,231 to 6,120 s each on 4 vCPUs (AMD EPYC, Intel Xeon).", "r²SCAN relaxation in our DFT code, 128 runs (164 atoms): 119 to 1,340 s each on 16 vCPUs (AMD EPYC, Intel Xeon).", "HSE06 single point in our DFT code, 4 runs (164 atoms): 562 to 1,025 s each on 16 vCPUs (AMD EPYC, Intel Xeon)."]}